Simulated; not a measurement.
{"formula": "C15H12N2OS", "space_group": "P-1", "property": "refractive index and optical absorption", "method": {"name": "r²SCAN+rVV10 by independent particles, moved to HSE06's gap, without excitons, local fields, phonons or spin–orbit coupling", "program": "dft", "known_error": "In our tests on three crystals of molecules or rare-gas atoms the refractive index was 6 to 9% too high, partly because their relaxed cells are denser than the measured ones."}, "notes": ["Local fields, which are strong in a molecule or a molecular ion, would lower the index most along its bonds, and can halve the birefringence, though they hardly changed a carbonate's.", "The onsets rest on HSE06's gap, which is too narrow in such crystals, and leave out excitons, which lower a real edge and so take back much of that error, or reverse it. In our two tests, that gap lay 0.3 and 0.4 eV above the measured edge of absorption.", "Coordinates of k are in the reciprocal axes of the conventional cell.", "The remaining notes are on the crystal's structure and ground state.", "In a crystal of molecules, the gap in r²SCAN+rVV10 was typically 35 to 45% narrower than by G₀W₀ in our tests."], "values": {"refractive_index_at_long_wavelengths": 1.88, "electronic_permittivity": 3.55, "refractive_index_at_589_nm": 1.96, "refractive_index_at_589_nm_by_polarisation": {"at 41° from b": 1.73, "at 47° from a": 2.01, "at 53° from a": 2.11}, "birefringence_at_long_wavelengths": 0.328, "birefringence_at_589_nm": 0.387, "abbe_number": 16, "onset_of_direct_absorption_at_1_per_μm_eV": 3.71, "onset_above_band_gap_eV": 0.12, "onset_of_direct_absorption_at_10_per_μm_eV": 3.98, "direct_absorption_at_589_nm_per_μm": 0, "efficiency_of_an_ideal_solar_cell_0.5_μm_thick_by_direct_absorption_percent": 0.5}, "structure": {"cell": {"a": 6.382, "b": 9.5, "c": 10.118, "alpha": 85.35, "beta": 87.76, "gamma": 78.94}, "sites": [["C", "2i", 0.06, 0.3266, 0.0744], ["C", "2i", 0.1074, 0.2438, 0.9662], ["C", "2i", 0.0796, 0.16, 0.556], ["C", "2i", 0.0763, 0.9674, 0.725], ["C", "2i", 0.1422, 0.9837, 0.2519], ["C", "2i", 0.1388, 0.7923, 0.4204], ["C", "2i", 0.1523, 0.599, 0.5925], ["C", "2i", 0.1749, 0.4294, 0.2766], ["C", "2i", 0.1898, 0.2372, 0.4539], ["C", "2i", 0.1869, 0.0382, 0.6291], ["C", "2i", 0.2231, 0.3453, 0.1556], ["C", "2i", 0.2509, 0.864, 0.3242], ["C", "2i", 0.3178, 0.1802, 0.9375], ["C", "2i", 0.4337, 0.2842, 0.1242], ["C", "2i", 0.4815, 0.2021, 0.0156], ["H", "2i", 0.0191, 0.7712, 0.0968], ["H", "2i", 0.0715, 0.5331, 0.2531], ["H", "2i", 0.1035, 0.6222, 0.9038], ["H", "2i", 0.1582, 0.8729, 0.7821], ["H", "2i", 0.2277, 0.0412, 0.1777], ["H", "2i", 0.3231, 0.4453, 0.3178], ["H", "2i", 0.3526, 0.1138, 0.8544], ["H", "2i", 0.355, -0.0007, 0.6078], ["H", "2i", 0.4012, 0.6382, 0.4749], ["H", "2i", 0.4207, 0.826, 0.3095], ["H", "2i", 0.3543, 0.8467, 0.007], ["H", "2i", 0.4415, 0.6991, 0.8124], ["O", "2i", 0.3807, 0.2067, 0.4276], ["N", "2i", 0.0622, 0.3542, 0.3822], ["N", "2i", 0.2425, 0.6738, 0.4948], ["S", "2i", 0.3005, 0.4567, 0.6758]], "relaxed_in": "r²SCAN+rVV10", "starting_structure": "a measured one from the Crystallography Open Database"}, "ground_state": {"method": "r²SCAN+rVV10", "program": "dft", "energy_above_hull_meV_per_atom": 175, "magnetic_order": "none"}, "notes_on_the_results": {"notes": ["Every transition is moved up by 0.79 eV, which makes the least direct gap 3.71 eV, as in HSE06. The band gap in HSE06 is 3.59 eV, and without phonons nothing is absorbed between the two.", "The transition across r²SCAN+rVV10's least direct gap, at the zone-boundary point k = (0, 0, 0.5), is weak: its Kane energy 2|p|²/m is 0.24 eV, as a mean over polarisations. The first transition at that point whose mean Kane energy is 1 eV or more lies 0.56 eV higher.", "Some polarisation reaches 1 per μm at 3.71 eV, and at 4.01 eV all of them do, a spread of 0.30 eV. The first polarisation lies at 32° from b and the last at 35° from c, 79° apart.", "Up to 11 eV, the mean ε₂, smoothed by 0.1 eV, has peaks of 4.5 at 4.4 eV, 3.7 at 5.1 eV and 4.1 at 6.1 eV.", "The remaining notes are on the crystal's structure and ground state.", "Its volume ends 6% smaller than in the measured structure from which it began. The calculation leaves out thermal and zero-point expansion."]}, "run_times": {"this_property": ["HSE06 single point with band energies (62 atoms, 18 k-points, bands at 7 k-points): 41 s on 32 vCPUs (Intel Xeon).", "r²SCAN+rVV10 single point with independent-particle optics (62 atoms, 36 k-points, 18-point k-mesh for the optics, 241 bands, k·p interpolation between the k-points): 29 s on 16 vCPUs (AMD EPYC).", "r²SCAN+rVV10 single point with independent-particle optics (62 atoms, 36 k-points, 1 k-point for the optics, 86 empty bands): 44 s on 16 vCPUs (Intel Xeon).", "Together these used 41 vCPU-minutes."]}}